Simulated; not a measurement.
{"formula": "RuRh2Pt2", "space_group": "Immm", "property": "electric field gradients and quadrupole couplings", "method": {"name": "r²SCAN", "program": "dft", "known_error": "These runs use's own PAW data, which differ from the ground state's."}, "notes": ["The gradients are for atoms at rest. Vzz is the tensor's principal value of largest size. A coupling is the size of eQVzz/h, for the isotope's tabulated quadrupole moment Q (Stone, IAEA, INDC(NDS)-0833, 2021).", "Spin–orbit coupling is left out, which can move the gradients at and beside Pt. In our tests it moved some heavy elements' by next to nothing, and Bi's in Bi₂Se₃ by over half.", "We haven't compared a gradient at Pt with measurement, so the known error doesn't cover it."], "caution": "Some of these results are doubtful; see the notes after them.", "structure": {"cell": {"a": 2.716, "b": 3.842, "c": 13.703}, "sites": [["Ru", "2a", 0, 0, 0], ["Rh", "4i", 0, 0, 0.4052], ["Pt", "4i", 0, 0, 0.197]], "relaxed_in": "r²SCAN", "starting_structure": "a calculated one from the Alexandria database"}, "values": {"sites": {"Ru": {"Vzz_1e21_V_per_m2": -1.14, "asymmetry": 0.1, "isotope": "101Ru", "quadrupole_coupling_size_MHz": 12.7, "highest_NQR_line_MHz": 3.8}, "Rh": {"Vzz_1e21_V_per_m2": null}, "Pt": {"Vzz_1e21_V_per_m2": 3.79, "asymmetry": 0.92, "Vzz_axis": "along c (along its bonds to Rh and Ru)"}}}, "ground_state": {"method": "r²SCAN", "program": "dft", "energy_above_hull_meV_per_atom": 27, "magnetic_order": "none"}, "notes_on_the_results": {"notes": ["In 10²¹ V/m², Vzz comes out as +0.29 (asymmetry 0.15) at Rh. That isn't given as a value, since it changes much with the k-points.", "By Löwdin's projections in the DFT code, Pt's d orbitals hold 8.90 electrons, and dxy + dx²−y² − (dxz + dyz)/2 − dz² is +0.03, with z along the axis of Vzz. These counts move charge from anions to cations, so they compare only between sites with like neighbours, and to about 0.03 electron. A positive imbalance makes Vzz more positive, but uneven p orbitals, which aren't counted, often outweigh it.", "The gradient at Pt is what is left of large parts that cancel.", "At Ru, a coarser mesh of k-points may change the gradient by up to a quarter, or by 0.04 × 10²¹ V/m² where it is small.", "Where the asymmetry is near 1, Vzz's sign and axis say little."]}, "run_times": {"this_property": ["r²SCAN single point with electric field gradients (5 atoms, 5,400 k-points): 1.7 min on 4 vCPUs (Intel Xeon).", "r²SCAN single point with electric field gradients on a coarser k-mesh as a check (5 atoms, 2,688 k-points): 40 s on 4 vCPUs (Intel Xeon).", "r²SCAN single point (5 atoms, 1,280 k-points): 25 s on 4 vCPUs (AMD EPYC).", "Together these used 11 vCPU-minutes."]}}